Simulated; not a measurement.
{"formula": "Li2CaPbF8", "space_group": "I-4", "property": "relaxed structure and formation energy", "method": {"name": "r²SCAN", "program": "dft", "known_error": "On oxides and halides in our tests, it missed measured formation enthalpies by 0.07 eV per atom and volumes by 1% on average. Its competing phases and elements may have used any of our builds. Put on one zero, their energies agreed within 0.13 meV per atom in nine of ten, but about one magnetic run in fifty ended in another state."}, "notes": ["A learned potential took the relaxation's first steps, and DFT finished it. No distortion of lower symmetry was looked for, except any that an order of spins or orbitals brings, so the crystal may be unstable against one.", "The values with spin–orbit coupling rest on a further run, with no atom moved. All the others leave it out. In our tests on four compounds of Pb, formation energies lay 0.12 eV per atom below measured enthalpies on average without the coupling, and 0.03 below with it.", "The hull is built from a list of measured and predicted phases of these elements, in the same method. Most of those were relaxed by a learned potential and then loosely by DFT, which in a few left the potential's cell as it was.", "Without spin–orbit coupling, which lowers free atoms of Tl, Pb, Bi and Po, the cohesive energy is too high.", "A label such as Li1 counts that element's sites, in the structure's order.", "The formation energy is relative to bcc Li, fcc Ca, fcc Pb and F₂ molecules.", "Our list of phases has no other structure of this formula, so none was compared.", "The gap of a halide in r²SCAN is typically 25 to 35% too narrow, by our tests."], "structure": {"cell": {"a": 5.14, "c": 10.65}, "sites": [["Li", "2a", 0, 0, 0], ["Li", "2c", 0, 0.5, 0.25], ["Ca", "2b", 0, 0, 0.5], ["Pb", "2d", 0, 0.5, 0.75], ["F", "8g", 0.1529, 0.2817, 0.9124], ["F", "8g", 0.1785, 0.7807, 0.3246]], "relaxed_in": "r²SCAN", "before_relaxation": {"source": "a calculated one from the Alexandria database", "space_group": "I-4", "cell": {"a": 5.246, "c": 10.795}, "sites": [["Li", "2a", 0, 0, 0], ["Li", "2c", 0, 0.5, 0.25], ["Ca", "2b", 0, 0, 0.5], ["Pb", "2d", 0, 0.5, 0.75], ["F", "8g", 0.1557, 0.2831, 0.9128], ["F", "8g", 0.1811, 0.7801, 0.3255]]}}, "values": {"formation_energy_eV_per_atom": -3.033, "energy_above_hull_meV_per_atom": 5, "cohesive_energy_eV_per_atom": 4.29, "band_gap_eV": 3.75, "gap_is_direct": false, "least_direct_gap_eV": 3.89, "density_g_per_cm3": 4.88, "volume_Å3_per_atom": 11.73, "magnetic_order": "none", "formation_energy_with_spin_orbit_eV_per_atom": -3.007, "band_gap_with_spin_orbit_eV": 3.77, "least_direct_gap_with_spin_orbit_eV": 3.92, "dimensions_of_bonding": 3, "is_polar": false, "nearest_neighbours_Å": {"Li–F": 1.89, "Pb–F": 2.15, "Ca–F": 2.3}, "neighbours": {"Li1": "4 F at 1.89 Å [LiF₄ tetrahedron, angles 104 to 121°]", "Li2": "4 F at 1.89 Å [LiF₄, with angles of 100 and 130°]", "Ca": "8 F (4 at 2.30 and 4 at 2.37 Å) [CaF₈ triangular dodecahedron]", "Pb": "8 F (4 at 2.15 and 4 at 2.21 Å) [PbF₈ triangular dodecahedron]", "F1": "1 Li at 1.89 Å, 1 Pb at 2.21 Å and 1 Ca at 2.30 Å", "F2": "1 Li at 1.89 Å, 1 Pb at 2.15 Å and 1 Ca at 2.37 Å"}, "shortest_distances_of_other_pairs_Å": {"Li–Ca": 3.63, "Li–Pb": 3.63, "Li–Li": 3.7, "Ca–Pb": 3.7}, "lowest_mixture_of_other_formulas": [{"formula": "Li2PbF6", "space_group": "P-31m", "share_of_atoms": 0.75, "formation_energy_eV_per_atom": -2.636, "structure_is_by_analogy": true}, {"formula": "CaF2", "space_group": "Fm-3m", "share_of_atoms": 0.25, "formation_energy_eV_per_atom": -4.245, "structure_is_from": "the Materials Project"}], "energy_above_that_mixture_meV_per_atom": 5}, "notes_on_the_results": {"notes": ["Through its 4 F, each Li shares corners with 4 Ca and 4 Pb. Through its 8 F, Ca shares edges with 4 Pb, and corners with 8 Li. Through its 8 F, Pb shares edges with 4 Ca, and corners with 8 Li.", "No moments survive from a start with parallel spins.", "The band gap is indirect, from a point near k = (0.17, 0.06, 1) to Γ. The least direct gap lies at Γ. Here k is in the reciprocal axes of the conventional cell."]}, "run_times": {"relaxation_and_ground_state": ["The learned potential PET-MAD, first guess at the structure, which DFT may not use (12 atoms): 18 s on 4 vCPUs (AMD EPYC).", "r²SCAN single point, 3 runs (12 atoms): from 11 s (4×4×4 k-mesh) to 17 s (256 k-points) on 4 vCPUs (Intel Xeon), summing to 45 s.", "r²SCAN relaxation (12 atoms, 75 k-points, 6 steps): 12 s on 4 vCPUs (Intel Xeon).", "r²SCAN single point with band energies, 2 runs (12 atoms, 75 k-points): 11 s (bands at 13 k-points) and 17 s (bands at 81 k-points) on 4 vCPUs (Intel Xeon).", "r²SCAN+SOC single point with band energies (12 atoms, 4×4×4 k-mesh, bands at 10 k-points): 44 s on 16 vCPUs (Intel Xeon).", "Together these used 19 vCPU-minutes."]}}